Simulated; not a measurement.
{"formula": "K2NiCrSe4", "space_group": "Fddd", "property": "magnetic ordering temperature, exchange couplings and magnons", "method": {"name": "r²SCAN linear response, with a classical Monte Carlo", "program": "The DFT code and UppASD 6.0.2"}, "notes": ["The spins are turned slightly, with all the electrons free to relax, and the energy is mapped on E = −Σ J e·e over pairs of unit vectors, so a positive J favours parallel spins.", "The response is on a k-mesh of 324 points, with 172 empty bands and a smearing of 0.1 eV.", "The Curie–Weiss temperature is much rougher than an ordering temperature, and can have the wrong sign where couplings compete.", "A coupling's neighbours are the number of such pairs that an atom of its first site has, on average.", "The remaining notes are on the crystal's structure and ground state.", "Without a U, r²SCAN+rVV10 can turn an insulating sulfide or selenide with moments into a metal, as r²SCAN did GaV₄S₈ in our tests, though most such metals had no gap in HSE06 either.", "r²SCAN+rVV10 can give a metal moments that are too large, or that the real one lacks, and can choose the wrong order."], "values": {"curie_temperature_K": 283, "mean_field_temperature_K": 449, "curie_weiss_temperature_K": 449, "model_keeps_the_order": true, "magnon_bandwidth_meV": 218, "mean_spins_within_spheres_μB": {"Cr": 1.75}, "chief_couplings": [{"pair": "Cr–Cr", "distance_Å": 5.5, "neighbours": 2, "J_meV": 34.2}, {"pair": "Cr–Cr", "distance_Å": 7.01, "neighbours": 4, "J_meV": 10.0}, {"pair": "Cr–Cr", "distance_Å": 7.84, "neighbours": 4, "J_meV": 1.6}]}, "structure": {"origin_choice": 2, "cell": {"a": 5.497, "b": 12.892, "c": 23.324}, "sites": [["K", "16g", 0.125, 0.125, 0.4454], ["Ni", "8a", 0.125, 0.125, 0.125], ["Cr", "8b", 0.125, 0.125, 0.625], ["Se", "32h", 0.1188, 0.2731, 0.9315]], "relaxed_in": "r²SCAN+rVV10", "starting_structure": "a calculated one from the Alexandria database"}, "ground_state": {"method": "r²SCAN+rVV10", "program": "dft", "energy_above_hull_meV_per_atom": 99, "magnetic_order": "ferrimagnetic", "kind_of_order_is_decided_in_this_method": false}, "notes_on_the_results": {"notes": ["In this calculation it is a metal. The moments on Ni (1.01 μB) and Se (0.14 μB) count as induced, and not as spins.", "All of one atom's couplings add up to: Cr +116 meV. The model fades them out between 7 and 14 Å, and each sum is of the faded ones, though the chief couplings are given whole.", "In the model this order is stable against every small turn, so no spiral, canting or other order lies lower.", "The magnons are from linear spin-wave theory without anisotropy, and no stiffness is given for the long waves, since it would rest on the net moment, and these spins don't add up to the crystal's. The higher magnons would be broadened by the electrons' spin flips."]}, "run_times": {"this_property": ["r²SCAN single point (16 atoms, 48 k-points, spin-polarised, light settings): 35 s on 4 vCPUs (Intel Xeon).", "r²SCAN single point with exchange couplings (16 atoms, 324 k-points, spin-polarised): 77 min on 16 vCPUs (Intel Xeon).", "UppASD, classical Heisenberg Monte Carlo temperature scan with the model's ground state and spin waves (2 spins and 50 couplings per cell, supercells of some thousands of spins): 20 s on 16 vCPUs (AMD EPYC).", "Together these used 21 vCPU-hours."]}}